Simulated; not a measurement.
{"formula": "FeGa2GeO6", "space_group": "C2/c", "property": "altermagnetism and spin splitting", "method": {"name": "r²SCAN+U (U = 2.5 eV on Fe)", "program": "dft", "known_error": "Its classing of a given order agreed with a second analysis for all 137 antiferromagnets in our tests, so it is as sure as the calculated order and structure."}, "notes": ["These values belong to the calculated collinear order, which may well not be the real one, and another order would have others.", "The remaining notes are on the crystal's structure and ground state.", "In our tests on oxides, the gap in r²SCAN with a U missed measured ones by 0.5 eV on average, and was about as often too wide as too narrow.", "r²SCAN+U can choose the wrong magnetic order, or give one to a crystal that really has none."], "caution": "The crystal's structure or ground state is in some doubt; see the notes after the results.", "values": {"is_altermagnet": false, "largest_spin_moment_within_a_sphere_μB": 3.45}, "structure": {"cell": {"a": 9.364, "b": 8.899, "c": 5.169, "beta": 97.28}, "sites": [["Fe", "4e", 0, 0.0843, 0.25], ["Ga", "8f", 0.186, 0.4023, 0.2931], ["Ge", "4e", 0, 0.7315, 0.25], ["O", "8f", 0.1028, 0.2572, 0.0789], ["O", "8f", 0.1165, 0.1073, 0.6374], ["O", "8f", 0.129, 0.4151, 0.6289]], "relaxed_in": "r²SCAN+U (U = 2.5 eV on Fe)", "starting_structure": "a calculated one from the Alexandria database"}, "ground_state": {"method": "r²SCAN+U", "program": "dft", "energy_above_hull_meV_per_atom": 30, "magnetic_order": "antiferromagnetic", "kind_of_order_is_decided_in_this_method": false}, "notes_on_the_results": {"notes": ["In the calculated order, spins are parallel out to 5.17 Å, and opposed in all of the Fe–Fe pairs at 5.85 Å and in all at 6.35 Å. The real crystal's pattern can be another.", "It isn't an altermagnet, since a translation takes one spin's atoms to the other's, which makes the two spins' bands the same at every k-point. None of the orders that were searched is one.", "The remaining notes are on the crystal's structure and ground state.", "The magnetic order is undecided, since the lowest states are too close to rank with confidence.", "The gap depends on the order: in r²SCAN+U and on the same k-points, another state, with a net moment of 4.0 μB per formula unit, has a gap that is 0.05 eV narrower."]}}